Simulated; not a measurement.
{"formula": "YCuSnS3", "space_group": "Ama2", "property": "large polarons", "method": {"name": "r²SCAN, by Fröhlich's model and Feynman's solution of it, from the band masses, the Born charges and the vibrations at Γ", "program": "our DFT code", "known_error": "In our tests on six simple semiconductors and halides, the electrons' coupling lay within 20% of the value that follows from measurements in five (listed by Devreese, arXiv:cond-mat/0004497) and was half of it in CuCl (whose measured phonon we took from memory), and holes, edges of d or f bands and compounds of Pb, Bi or Po weren't tested."}, "notes": ["Spin–orbit coupling is left out. Where an edge is made of the levels of Sn, other than s levels, it can change that carrier's mass severalfold, and the other values change with the mass.", "Masses are in electron masses, at the polar phonons' energy from each band edge, and α is the Fröhlich coupling. The model leaves out short-range forces, which can trap a carrier whatever its α.", "Here k is in the reciprocal vectors of the cell that is given.", "The remaining notes are on the crystal's structure and ground state.", "r²SCAN puts Cu's and Ag's filled d levels too high, so such a compound's gap is typically 0.6 to 1.1 eV too narrow, and can close."], "values": {"electron_frohlich_coupling": 1.61, "electron_polaron_binding_meV": 52, "electron_polaron_mass_m_e": 1.3, "hole_frohlich_coupling": 1.54, "hole_polaron_binding_meV": 49, "hole_polaron_mass_m_e": 1.2, "mean_longitudinal_polar_phonon_meV": 31}, "structure": {"cell": {"a": 10.291, "b": 12.866, "c": 4.001}, "sites": [["Y", "4a", 0, 0, 0], ["Cu", "4b", 0.25, 0.0261, 0.4711], ["Sn", "4b", 0.25, 0.2435, 0.8345], ["S", "4b", 0.25, 0.4235, 0.4895], ["S", "8c", 0.0695, 0.1345, 0.5022]], "relaxed_in": "r²SCAN", "starting_structure": "a calculated one from the Alexandria database"}, "ground_state": {"method": "r²SCAN", "program": "our DFT code", "energy_above_hull_meV_per_atom": 28, "magnetic_order": "none"}, "repeats": [{"of": "large polarons", "report": ["Large polarons: repeated with the electronic permittivity and Born charges from finite fields in VASP with r²SCAN, and the bands from VASP, at its own edges.", "ε∞ is 8.00 and ε₀ is 19.7, and 1/ε∞ − 1/ε₀, as a mean over directions, is 0.0739. The longitudinal polar modes that screen most lie between 16 and 39 meV.", "Electrons, at the zone-boundary point k = (0, 1, 0): the conductivity mass is 0.88, and α uses ⟨√m⟩² = 1.0. With a mean phonon of 31 meV, α is 1.63 and the length √(ħ/2mω) is 10.8 Å. The polaron is bound by 52.0 meV, and its mass is 1.3. With the band's anisotropy, the coupling is taken to add to the mass as α = 1.95 would in a round band. By direction and band, the masses run from about 0.42 to 2.4 or more, so one mass stands for them only roughly.", "Holes, at Γ: the conductivity mass is 0.87, and α uses ⟨√m⟩² = 0.96. With a mean phonon of 31 meV, α is 1.55 and the length √(ħ/2mω) is 11.3 Å. The polaron is bound by 49.6 meV, and its mass is 1.2. With the band's anisotropy, the coupling is taken to add to the mass as α = 1.72 would in a round band. By direction and band, the masses run from about 0.61 to 2.5 or more, so one mass stands for them only roughly."]}], "notes_on_the_results": {"notes": ["ε∞ is 8.07 and ε₀ is 19.9, and 1/ε∞ − 1/ε₀, as a mean over directions, is 0.0732. The longitudinal polar modes that screen most lie between 16 and 39 meV.", "Electrons, at the zone-boundary point k = (0, 1, 0): the conductivity mass is 0.88, and α uses ⟨√m⟩² = 1.0. Summed over the polar modes, α is 1.61, and with a mean phonon of 31 meV the length √(ħ/2mω) is 10.8 Å. The polaron is bound by 51.5 meV, and its mass is 1.3. With the band's anisotropy, the coupling is taken to add to the polaron's mass as α = 1.93 would in a round band. By direction and band, the masses run from about 0.42 to 2.4 or more, so one mass stands for them only roughly.", "Holes, at Γ: the conductivity mass is 0.88, and α uses ⟨√m⟩² = 0.96. Summed over the polar modes, α is 1.54, and with a mean phonon of 31 meV the length √(ħ/2mω) is 11.2 Å. The polaron is bound by 49.3 meV, and its mass is 1.2. With the band's anisotropy, the coupling is taken to add to the polaron's mass as α = 1.71 would in a round band. By direction and band, the masses run from about 0.62 to 2.5 or more, so one mass stands for them only roughly."]}, "run_times": {"this_property": ["Our DFT code, r²SCAN DFPT Γ-point phonons, permittivity and Born charges with their ground state (12 atoms, 81 k-points, further k-points of its own for the field's response): 1.9 min on 16 vCPUs (Intel Xeon).", "Our DFT code, r²SCAN single point with band energies, 3 runs (12 atoms, 48 k-points): from 17 s (bands at 7 k-points) to 53 s (bands at 56 k-points) on 4 vCPUs (Intel Xeon), summing to 1.8 min.", "Together these used 37 vCPU-minutes."]}}